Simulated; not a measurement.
{"formula": "Li2PdCl5", "space_group": "Cmcm", "property": "electric field gradients and quadrupole couplings", "method": {"name": "r²SCAN+rVV10", "program": "dft", "known_error": "In our tests on 74 crystals, 83 quadrupole couplings of various elements lay typically 10% from the measured ones, and within 25% four times in five, though small ones can be far off."}, "notes": ["The gradients are for atoms at rest. Vzz is the tensor's principal value of largest size. A coupling is the size of eQVzz/h, for the isotope's tabulated quadrupole moment Q (Stone, IAEA, INDC(NDS)-0833, 2021). A site's number counts its element's sites in the structure's order."], "caution": "Some of these results are doubtful; see the notes after them.", "values": {"sites": {"Li": {"Vzz_1e21_V_per_m2": 0.09, "asymmetry": 0.68, "isotope": "7Li", "quadrupole_coupling_size_MHz": 0.087, "highest_NQR_line_MHz": 0.047}, "Pd": {"Vzz_1e21_V_per_m2": null}, "Cl1": {"Vzz_1e21_V_per_m2": 23.8, "asymmetry": 0.1, "Vzz_axis": "along a (towards a neighbouring Pd)", "isotope": "35Cl", "quadrupole_coupling_size_MHz": 47.1, "highest_NQR_line_MHz": 23.6}, "Cl2": {"Vzz_1e21_V_per_m2": 24.6, "asymmetry": 0.24, "Vzz_axis": "towards a neighbouring Pd", "isotope": "35Cl", "quadrupole_coupling_size_MHz": 48.6, "highest_NQR_line_MHz": 24.5}, "Cl3": {"Vzz_1e21_V_per_m2": 18.0, "asymmetry": 0.27, "Vzz_axis": "towards a neighbouring Pd", "isotope": "35Cl", "quadrupole_coupling_size_MHz": 35.6, "highest_NQR_line_MHz": 18.0}}}, "structure": {"cell": {"a": 5.029, "b": 11.918, "c": 11.44}, "sites": [["Li", "8f", 0, 0.163, 0.0714], ["Pd", "4c", 0, 0.8004, 0.25], ["Cl", "4c", 0, 0.2881, 0.25], ["Cl", "8f", 0, 0.0609, 0.6105], ["Cl", "8f", 0, 0.3322, 0.5968]], "relaxed_in": "r²SCAN+rVV10", "starting_structure": "a calculated one from the Alexandria database"}, "ground_state": {"method": "r²SCAN+rVV10", "program": "dft", "energy_above_hull_meV_per_atom": 37, "magnetic_order": "none"}, "notes_on_the_results": {"notes": ["In 10²¹ V/m², Vzz comes out as −7.14 (asymmetry 0.01) at Pd. That isn't given as a value, since it's what is left of large parts that cancel, on which our codes have disagreed.", "By Löwdin's projections, Cl1's p orbital along the axis of Vzz holds 1.57 electrons, and the two across it 1.95 each on average; Cl2's p orbital along the axis of Vzz holds 1.55 electrons, and the two across it 1.96 each on average; Cl3's p orbital along the axis of Vzz holds 1.62 electrons, and the two across it 1.94 each on average. These counts move charge from anions to cations, so they compare only between sites with like neighbours, and to about 0.03 electron. In our tests such counts followed large changes of a gradient, but not always those of about 10%.", "At Li, a coarser mesh of k-points may change the gradient by up to a quarter, or by 0.04 × 10²¹ V/m² where it is small.", "The remaining notes are on the crystal's structure and ground state.", "The crystal's strongest bonds, judged by their lengths, formed layers before its relaxation, and now form a three-dimensional network.", "In our runs, under 1% of the halogen-rich crystals that began from a measured structure were metals without moments. So the real crystal may distort, split its valences or take moments, and have a gap, though HSE06 seldom opened one in such a metal's own structure."]}, "run_times": {"this_property": ["r²SCAN+rVV10 single point with electric field gradients, 2 runs (16 atoms): 8 s (320 k-points) and 9 s (640 k-points) on 16 vCPUs (AMD EPYC).", "r²SCAN+rVV10 single point (16 atoms, 320 k-points): 22 s on 16 vCPUs (Intel Xeon).", "Together these used 10 vCPU-minutes."]}}